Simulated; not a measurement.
{"formula": "Mg2CdS3", "space_group": "Fdd2", "property": "point defect", "of": {"defect": "Mg on Cd's site"}, "method": {"name": "DD-RSH-CAM supercell at one k-point, with the atoms held where r²SCAN left them after a search in PBEsol, and corrected for its size", "program": "VASP 6.6.1, with our DFT code for the band gap and the permittivities, and pydefect 0.10.1 for the correction"}, "notes": ["Charges from +2 to −2 were calculated, in a supercell of 72 atoms whose images lie 11.5 Å apart. There, at one mean-value k-point, away from Γ, VASP relaxed 17 defect structures with PBEsol, and then, with r²SCAN, the best at each charge that the defect held. A relaxation stops, often at its first step in the second functional, once it is predicted to gain under 4 meV more in the first or 8 meV in the second, and that gain is counted. One that runs out of steps may have up to 50 meV left. The size correction (after Kumagai and Oba) uses a static permittivity of 7.0 to 7.1 by axis.", "An electron that might trap itself beside it wasn't sought. This Mg has no valence electron left to give once the defect's charge is 0, so at +2 the further holes are on the host's atoms. Only the nearest neighbours are listed, so longer bonds may be left out.", "The remaining notes are on the crystal's structure and ground state.", "The gap in r²SCAN is typically 20 to 30% too narrow, by our tests."], "values": {"host_band_gap_eV": 4.47, "stable_charges": [2, 0], "transition_levels": [{"charges": "+2/0", "above_valence_band_eV": 0.64, "below_conduction_band_eV": 3.83}]}, "structure": {"cell": {"a": 8.102, "b": 24.308, "c": 11.464}, "sites": [["Mg", "8a", 0, 0, 0], ["Mg", "8a", 0, 0, 0.4994], ["Mg", "16b", 0.0008, 0.166, 0.4989], ["Cd", "16b", 0.0007, 0.3319, 0.4992], ["S", "16b", 0.0003, 0.2464, 0.3703], ["S", "16b", 0.0077, 0.0814, 0.8751], ["S", "16b", 0.0073, 0.4171, 0.8775]], "relaxed_in": "r²SCAN", "starting_structure": "a calculated one from the Alexandria database"}, "ground_state": {"method": "r²SCAN", "program": "our DFT code", "energy_above_hull_meV_per_atom": 21, "magnetic_order": "none"}, "notes_on_the_results": {"notes": ["VASP then ran DD-RSH-CAM on three of the defect's structures and on the perfect cell, with the atoms held. Those are the states that were stable in r²SCAN or might become so, and the hybrid hasn't tested any other charge. The valence-band top is the perfect cell's highest level, moved by r²SCAN's step from its k-point to the true top, and the gap of 4.5 eV is DD-RSH-CAM's by our DFT code. DD-RSH-CAM's share of exact exchange falls from 100% at short range to 24% at long range, which is the inverse of the crystal's electronic permittivity, and is half way between at 0.4 Å.", "As the Fermi level rises through the gap, the defect's charge goes from +2 to 0. (+2/0) lies 0.64 eV above the valence-band top and 3.83 eV below the conduction-band bottom. It takes more than one electron at once (negative U), and there the charge +1 lies 0.48 eV higher. No negative state was found to be stable in the gap.", "Counting from the valence-band top, the study from r²SCAN's energies, in HSE06's gap of 3.6 eV, has (+1/0) at 0.07 eV. That puts (+1/0) 3.50 eV below HSE06's conduction-band bottom. That study's energy at a charge of +1 isn't plain r²SCAN's, whose self-interaction tends to spread a carrier. The trapped hole's energy is taken from its orbital, as calculated in the same structure without that carrier.", "At a charge of 0, it has 4 S at 2.45 Å, where Cd had 4 S at 2.55 Å. At a charge of +2, it has 4 S at 2.36 to 2.49 Å, where Cd had 4 S at 2.55 Å, and lies 0.5 Å off the site, and 2 S atoms have moved 1.0 to 1.1 Å off their sites, and two S have formed a bond of 2.13 Å."], "on_the_method": {"known_error": "This sort of defect wasn't checked systematically, but donors' levels deeper than 0.1 eV were 0.4 eV from measured ones on average, and anion vacancies' 0.2 eV."}}, "run_times": {"this_property": ["Our DFT code, r²SCAN DFPT permittivity and Born charges with their ground state (24 atoms, 25 k-points, further k-points of its own for the field's response): 74 s on 16 vCPUs (AMD EPYC).", "Our DFT code, RPA@r²SCAN dielectric matrix at one q-point with its ground state (24 atoms, 2 k-points, 2,355 empty bands, 100 eV screening cutoff): 2.1 min on 16 vCPUs (AMD EPYC).", "Our DFT code, DD-RSH-CAM single point (24 atoms, 15 k-points): 2.0 min on 16 vCPUs (AMD EPYC).", "Our DFT code, r²SCAN single point (24 atoms, 25 k-points): 18 s on 4 vCPUs (Intel Xeon 6975P-C).", "Our DFT code, HSE06 single point (24 atoms, 15 k-points): 1.9 min on 16 vCPUs (Intel Xeon).", "Our DFT code, r²SCAN single point with band energies (24 atoms, 32 k-points, bands at 4 k-points): 29 s on 4 vCPUs (Intel Xeon 6975P-C).", "Our DFT code, r²SCAN DFPT Γ-point phonons, permittivity and Born charges with their ground state (24 atoms, 25 k-points, further k-points of its own for the field's response): 98 s on 16 vCPUs (AMD EPYC).", "pydefect, finite-size charge corrections, 19 runs: 2 to 7 s each on 4 vCPUs (AMD EPYC), summing to 52 s.", "Its runs, timed or not, include those on the perfect crystal, and the semilocal search for the defect's structures."]}}